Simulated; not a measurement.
{"formula": "ErNiBC", "space_group": "P4/nmm", "property": "Bader charges", "method": {"name": "r²SCAN, with Bader's analysis of the density", "program": "our DFT code", "known_error": "In our tests on ten compounds of lanthanides with 4f in the core, our DFT code's charge on the lanthanide was 0.03 to 0.08 e higher than VASP's, and no other element's differed by more."}, "notes": ["A Bader charge is not an oxidation state: in a salt it's usually smaller, and in an alloy it also counts how the atoms share the space.", "Our own script averages the atoms' charges, and gives any maximum of the density on a bond between two like atoms of a non-metal or metalloid to those atoms.", "Electrons between the atoms, as in an electride, count as an atom's unless the density has a maximum there.", "The remaining notes are on the crystal's structure and ground state.", "Er is calculated as trivalent, with its 4f electrons held in the core, so their moment and levels are left out. Its PAW file is pslibrary's, regenerated with an added f projector that was set by agreement with VASP."], "values": {"mean_charges_e": {"Er": 1.82, "Ni": -0.14, "B": 0.52, "C": -2.2}, "mean_basin_volumes_Å3": {"Er": 13.4, "Ni": 11.8, "B": 6.4, "C": 15.3}}, "structure": {"origin_choice": 2, "cell": {"a": 3.531, "c": 7.51}, "sites": [["Er", "2c", 0.25, 0.25, 0.336], ["Ni", "2a", 0.75, 0.25, 0], ["B", "2c", 0.25, 0.25, 0.8532], ["C", "2c", 0.25, 0.25, 0.6547]], "relaxed_in": "r²SCAN", "starting_structure": "a calculated one from the Open Quantum Materials Database"}, "ground_state": {"method": "r²SCAN", "program": "our DFT code", "energy_above_hull_meV_per_atom": 0, "magnetic_order_without_4f_moments": "none"}, "run_times": {"this_property": ["Our DFT code, r²SCAN single point with Bader charges (8 atoms, 968 k-points): 29 s on 4 vCPUs (AMD EPYC)."]}}